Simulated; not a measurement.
{"formula": "V2O2(AsO4)", "space_group": "P2_12_12_1", "property": "orbital make-up of the electronic states", "method": {"name": "r²SCAN+U (U = 1 eV on V), with Löwdin's projections of the states", "program": "our DFT code", "known_error": "In our tests on eleven compounds of Cr to Ni, VASP's U, which acts on other orbitals than our DFT code's, gave the d states 1 to 9 points more of the valence edge, in one made the lowest empty state another band's, and moved the d states' centre up by up to 0.4 eV and the anion's p down by up to 0.6 in the five where those were compared, while another choice of orbitals often changes a share by 10 to 60% of itself."}, "notes": ["Our DFT code projects the states on free atoms' orbitals, made orthogonal by Löwdin's method, and our own script averages over energy, so counts and shares are approximate.", "A shell's centre is the mean energy of the middle 80% of its filled states, over all its element's atoms, and its marks are the means around their 10% and 90% points. Its count includes its share of the bonds, so a formally empty shell has one too.", "What a shell has below the lowest energy that is counted, as in the 2s bands of N, O and F, is left out, so its count can be short.", "Energies are from the valence-band top, and states are counted down to −12 eV, or −17 for As 4s. A shell may have gaps between its marks, so its centre is a mean and needn't be a level. Weight in a distant band can pull a mark far out, and the centre too.", "The U lowers the filled states of the shell that it acts on and raises the empty ones, so these figures depend on its size.", "The shares of the highest filled and the lowest empty state are means over any states that are degenerate with them. Those within 0.3 eV can differ, since a flatter band nearby can outweigh that state.", "The rest of the states lies in shells that aren't named, such as most elements' outer s, or in no orbital, as between the atoms. Most metals' empty p shells aren't projected on, so their neighbours' counts and shares take in part of that weight.", "The remaining notes are on the crystal's structure and ground state.", "In our tests on oxides, the gap in r²SCAN with a U missed measured ones by 0.5 eV on average, and was about as often too wide as too narrow.", "r²SCAN+U can choose the wrong magnetic order, or give one to a crystal that really has none."], "caution": "The crystal's structure or ground state is in some doubt; see the notes after the results.", "values": {"filled_shells": {"V 3d": {"electrons_per_atom": 3.0, "centre_eV": -3.04, "lower_mark_eV": -6.3, "upper_mark_eV": -0.3}, "As 4s": {"electrons_per_atom": 0.5, "centre_eV": -10.64, "lower_mark_eV": -10.9, "upper_mark_eV": -9.1}, "As 4p": {"electrons_per_atom": 1.1, "centre_eV": -6.93, "lower_mark_eV": -7.8, "upper_mark_eV": -4.4}, "O 2p": {"electrons_per_atom": 4.9, "centre_eV": -4.49, "lower_mark_eV": -7.4, "upper_mark_eV": -2.6}}, "shares_within_0.3_eV_of_the_valence_band_top_percent": {"V 3d": 80, "O 2p": 18, "the rest": 1}, "shares_within_0.3_eV_of_the_conduction_band_bottom_percent": {"V 3d": 88, "O 2p": 9, "As 4s": 1, "As 4p": 1, "the rest": 2}, "shares_of_the_highest_filled_state_percent": {"V 3d": 77, "O 2p": 21, "the rest": 2}, "shares_of_the_lowest_empty_state_percent": {"V 3d": 89, "O 2p": 7, "As 4s": 2, "As 4p": 1, "the rest": 2}, "other_spins_edge_below_the_valence_band_top_eV": 2.07, "other_spins_edge_above_the_conduction_band_bottom_eV": 1.2, "top_and_bottom_have_opposite_spins": false}, "structure": {"cell": {"a": 4.758, "b": 8.849, "c": 9.468}, "sites": [["V", "4a", 0.1021, 0.1668, 0.3929], ["V", "4a", 0.1156, 0.5079, 0.4044], ["As", "4a", 0.1118, 0.1593, 0.8085], ["O", "4a", 0.0828, 0.1557, 0.9838], ["O", "4a", 0.0868, 0.8376, 0.0177], ["O", "4a", 0.1052, 0.5147, 0.0064], ["O", "4a", 0.2071, 0.6626, 0.7727], ["O", "4a", 0.214, 0.6779, 0.2646], ["O", "4a", 0.2158, 0.9989, 0.2519]], "relaxed_in": "r²SCAN+U (U = 1 eV on V)", "starting_structure": "a calculated one from the Materials Project"}, "ground_state": {"method": "r²SCAN+U", "program": "our DFT code", "energy_above_hull_meV_per_atom": 0, "magnetic_order": "ferromagnetic", "kind_of_order_is_decided_in_this_method": false}, "notes_on_the_results": {"notes": ["The remaining notes are on the crystal's structure and ground state.", "The magnetic order is undecided, since the lowest states are too close to rank with confidence.", "The electrons with a U may settle in several states, and this is the lowest that a search found in this cell."]}, "run_times": {"this_property": ["Our DFT code, r²SCAN+U single point with density of states (36 atoms, 72 k-points, 504-point k-mesh for the density of states, spin-polarised): 5.2 min on 16 vCPUs (AMD EPYC)."]}}